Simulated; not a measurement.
{"series": "Ions by the loss of NHMe from AsH₃₋ₙ(NHMe)ₙ, in the gas", "what_changes": "the number of H ligands that NHMe replaces, n", "about": "These values are gathered from the members' own records, and the series may have further members that aren't given here. A pair of members is compared in the methods that have both. The methods disagree on it if two put it in opposite orders, each by more than any stated margin, and it's otherwise too close to tell if one is within that margin. Signs are counted likewise. A percentage is null where the mean size is within the margin. Agreement between methods doesn't show that they're right.", "quantities": [{"quantity": "the threshold at 0 K of dissociative attachment, with the electron on what is lost, in eV", "methods_and_checks": ["A threshold is the least energy that an electron has to bring for the parts at rest, with no barrier or resonance calculated, and a negative one means that the step gives out energy. Single points in PySCF, in a triple-zeta basis with diffuse functions (quadruple zeta for CCSD(T)), on ωB97X-D3(BJ) structures, with a shared spin–orbit shift and, unless the value is vertical, zero-point energy. A member may never have been made. Each ion has the lowest form that any start reached. Other isomers weren't searched for, and may lie lower. Thresholds of attachment aren't checked against measurements."], "members": [{"member": "e⁻ + AsH2(NHMe) → AsH2 + NHMe⁻", "ωB97M-V": 2.1, "PBE0-D3(BJ)": 2.15, "r²SCAN-D4": 2.03, "B2GP-PLYP-D3(BJ)": 2.14, "CCSD(T)": 2.08}, {"member": "e⁻ + AsH(NHMe)2 → AsH(NHMe) + NHMe⁻", "ωB97M-V": 2.19, "PBE0-D3(BJ)": 2.2, "r²SCAN-D4": 2.08, "B2GP-PLYP-D3(BJ)": 2.21, "CCSD(T)": 2.21}, {"member": "e⁻ + As(NHMe)3 → As(NHMe)2 + NHMe⁻", "ωB97M-V": 2.36, "PBE0-D3(BJ)": 2.36, "r²SCAN-D4": 2.25, "B2GP-PLYP-D3(BJ)": 2.38, "CCSD(T)": 2.4}], "agreement": {"margin": 0.05, "all methods": {"on_each_member's_sign": {"agree": 3, "disagree": 0}, "on_each_pair's_order": {"agree": 2, "disagree": 0, "too_close_to_tell": 1}}, "PBE0-D3(BJ) against ωB97M-V": {"on_each_member's_sign": {"agree": 3, "disagree": 0}, "on_each_pair's_order": {"agree": 2, "disagree": 0, "too_close_to_tell": 1}, "mean_difference": 0.02, "mean_absolute_difference_as_percent_of_the_mean_size": 0.9, "mean_absolute_difference_in_changes_between_members_as_percent_of_their_mean_size": 19.2}, "r²SCAN-D4 against ωB97M-V": {"on_each_member's_sign": {"agree": 3, "disagree": 0}, "on_each_pair's_order": {"agree": 2, "disagree": 0, "too_close_to_tell": 1}, "mean_difference": -0.0967, "mean_absolute_difference_as_percent_of_the_mean_size": 4.4, "mean_absolute_difference_in_changes_between_members_as_percent_of_their_mean_size": 15.4}, "B2GP-PLYP-D3(BJ) against ωB97M-V": {"on_each_member's_sign": {"agree": 3, "disagree": 0}, "on_each_pair's_order": {"agree": 3, "disagree": 0}, "mean_difference": 0.0267, "mean_absolute_difference_as_percent_of_the_mean_size": 1.2, "mean_absolute_difference_in_changes_between_members_as_percent_of_their_mean_size": 7.7}, "CCSD(T) against ωB97M-V": {"on_each_member's_sign": {"agree": 3, "disagree": 0}, "on_each_pair's_order": {"agree": 3, "disagree": 0}, "mean_difference": 0.0133, "mean_absolute_difference_as_percent_of_the_mean_size": 1.2, "mean_absolute_difference_in_changes_between_members_as_percent_of_their_mean_size": 23.1}}}, {"quantity": "the threshold at 0 K of dissociative ionisation, in eV", "methods_and_checks": ["A threshold is the least energy that an electron has to bring for the parts at rest, with no barrier or resonance calculated, and a negative one means that the step gives out energy. Single points in PySCF, in a triple-zeta basis with diffuse functions (quadruple zeta for CCSD(T)), on ωB97X-D3(BJ) structures, with a shared spin–orbit shift and, unless the value is vertical, zero-point energy. A member may never have been made. Each ion has the lowest form that any start reached. Other isomers weren't searched for, and may lie lower. The check that follows covers only the members that are marked as within it. On 16 measured thresholds of dissociative ionisation (of halomethanes, three hydrides and three carbonyls), ωB97M-V is off by a mean of 0.25 eV (2.1%), which passes the limit of 3% that was set beforehand, as do its trends."], "members": [{"member": "e⁻ + AsH2(NHMe) → AsH2⁺ + NHMe + 2 e⁻", "ωB97M-V": 11.8, "PBE0-D3(BJ)": 11.92, "r²SCAN-D4": 11.95, "B2GP-PLYP-D3(BJ)": 11.84, "CCSD(T)": 11.86}, {"member": "e⁻ + AsH(NHMe)2 → AsH(NHMe)⁺ + NHMe + 2 e⁻", "ωB97M-V": 9.58, "PBE0-D3(BJ)": 9.56, "r²SCAN-D4": 9.43, "B2GP-PLYP-D3(BJ)": 9.52, "CCSD(T)": 9.59}, {"member": "e⁻ + As(NHMe)3 → As(NHMe)2⁺ + NHMe + 2 e⁻", "ωB97M-V": 8.62, "PBE0-D3(BJ)": 8.54, "r²SCAN-D4": 8.38, "B2GP-PLYP-D3(BJ)": 8.55, "CCSD(T)": 8.68}], "agreement": {"margin": 0.05, "all methods": {"on_each_member's_sign": {"agree": 3, "disagree": 0}, "on_each_pair's_order": {"agree": 3, "disagree": 0}}, "PBE0-D3(BJ) against ωB97M-V": {"on_each_member's_sign": {"agree": 3, "disagree": 0}, "on_each_pair's_order": {"agree": 3, "disagree": 0}, "mean_difference": 0.00667, "mean_absolute_difference_as_percent_of_the_mean_size": 0.7, "mean_absolute_difference_in_changes_between_members_as_percent_of_their_mean_size": 6.3}, "r²SCAN-D4 against ωB97M-V": {"on_each_member's_sign": {"agree": 3, "disagree": 0}, "on_each_pair's_order": {"agree": 3, "disagree": 0}, "mean_difference": -0.08, "mean_absolute_difference_as_percent_of_the_mean_size": 1.8, "mean_absolute_difference_in_changes_between_members_as_percent_of_their_mean_size": 12.3}, "B2GP-PLYP-D3(BJ) against ωB97M-V": {"on_each_member's_sign": {"agree": 3, "disagree": 0}, "on_each_pair's_order": {"agree": 3, "disagree": 0}, "mean_difference": -0.03, "mean_absolute_difference_as_percent_of_the_mean_size": 0.6, "mean_absolute_difference_in_changes_between_members_as_percent_of_their_mean_size": 3.5}, "CCSD(T) against ωB97M-V": {"on_each_member's_sign": {"agree": 3, "disagree": 0}, "on_each_pair's_order": {"agree": 3, "disagree": 0}, "mean_difference": 0.0433, "mean_absolute_difference_as_percent_of_the_mean_size": 0.4, "mean_absolute_difference_in_changes_between_members_as_percent_of_their_mean_size": 1.6}}}, {"quantity": "the threshold at 0 K of dissociative attachment, with the electron on what remains, in eV", "methods_and_checks": ["A threshold is the least energy that an electron has to bring for the parts at rest, with no barrier or resonance calculated, and a negative one means that the step gives out energy. Single points in PySCF, in a triple-zeta basis with diffuse functions (quadruple zeta for CCSD(T)), on ωB97X-D3(BJ) structures, with a shared spin–orbit shift and, unless the value is vertical, zero-point energy. A member may never have been made. Each ion has the lowest form that any start reached. Other isomers weren't searched for, and may lie lower. Thresholds of attachment aren't checked against measurements."], "members": [{"member": "e⁻ + AsH2(NHMe) → AsH2⁻ + NHMe", "ωB97M-V": 1.3, "PBE0-D3(BJ)": 1.26, "r²SCAN-D4": 1.12, "B2GP-PLYP-D3(BJ)": 1.37, "CCSD(T)": 1.29}, {"member": "e⁻ + AsH(NHMe)2 → AsH(NHMe)⁻ + NHMe", "ωB97M-V": 1.73, "PBE0-D3(BJ)": 1.7, "r²SCAN-D4": 1.57, "B2GP-PLYP-D3(BJ)": 1.79, "CCSD(T)": 1.74}, {"member": "e⁻ + As(NHMe)3 → As(NHMe)2⁻ + NHMe", "ωB97M-V": 1.93, "PBE0-D3(BJ)": 1.91, "r²SCAN-D4": 1.79, "B2GP-PLYP-D3(BJ)": 1.99, "CCSD(T)": 1.97}], "agreement": {"margin": 0.05, "all methods": {"on_each_member's_sign": {"agree": 3, "disagree": 0}, "on_each_pair's_order": {"agree": 3, "disagree": 0}}, "PBE0-D3(BJ) against ωB97M-V": {"on_each_member's_sign": {"agree": 3, "disagree": 0}, "on_each_pair's_order": {"agree": 3, "disagree": 0}, "mean_difference": -0.03, "mean_absolute_difference_as_percent_of_the_mean_size": 1.8, "mean_absolute_difference_in_changes_between_members_as_percent_of_their_mean_size": 3.2}, "r²SCAN-D4 against ωB97M-V": {"on_each_member's_sign": {"agree": 3, "disagree": 0}, "on_each_pair's_order": {"agree": 3, "disagree": 0}, "mean_difference": -0.16, "mean_absolute_difference_as_percent_of_the_mean_size": 9.7, "mean_absolute_difference_in_changes_between_members_as_percent_of_their_mean_size": 6.3}, "B2GP-PLYP-D3(BJ) against ωB97M-V": {"on_each_member's_sign": {"agree": 3, "disagree": 0}, "on_each_pair's_order": {"agree": 3, "disagree": 0}, "mean_difference": 0.0633, "mean_absolute_difference_as_percent_of_the_mean_size": 3.8, "mean_absolute_difference_in_changes_between_members_as_percent_of_their_mean_size": 1.6}, "CCSD(T) against ωB97M-V": {"on_each_member's_sign": {"agree": 3, "disagree": 0}, "on_each_pair's_order": {"agree": 3, "disagree": 0}, "mean_difference": 0.0133, "mean_absolute_difference_as_percent_of_the_mean_size": 1.2, "mean_absolute_difference_in_changes_between_members_as_percent_of_their_mean_size": 7.9}}}]}